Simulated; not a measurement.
{"formula": "Li2Ni3AsO8", "space_group": "R-3", "property": "relaxed structure and formation energy", "method": {"name": "r²SCAN+U (U = 2.4 eV on Ni)", "program": "dft", "known_error": "On oxides and halides with a U in our tests, it missed measured formation enthalpies by 0.03 eV per atom and volumes by 1% on average. Its competing phases and elements may have used any of our builds. Put on one zero, their energies agreed within 0.13 meV per atom in nine of ten, but about one magnetic run in fifty ended in another state."}, "notes": ["A learned potential took the relaxation's first steps, and DFT finished it. No distortion of lower symmetry was looked for, except any that an order of spins or orbitals brings, so the crystal may be unstable against one.", "The hull is built from a list of measured and predicted phases of these elements, in the same method. Most of those were relaxed by a learned potential and then loosely by DFT, which in a few left the potential's cell as it was.", "The energies of the metals with a U, and of O₂, F₂ and Cl₂, each have a shift that is fitted to measured formation enthalpies.", "A label such as O1 counts that element's sites, in the structure's order.", "The formation energy is relative to bcc Li, Ni's fitted energy, black As (not its usual form) and O₂'s fitted energy.", "Our list of phases has no other structure of this formula, so none was compared.", "In our tests on oxides, the gap in r²SCAN with a U missed measured ones by 0.5 eV on average, and was about as often too wide as too narrow.", "r²SCAN+U can choose the wrong magnetic order, or give one to a crystal that really has none."], "caution": "Some of these results are doubtful; see the notes after them.", "structure": {"cell": {"a": 5.736, "c": 14.099}, "sites": [["Li", "6c", 0, 0, 0.368], ["Ni", "9d", 0.5, 0, 0.5], ["As", "3a", 0, 0, 0], ["O", "6c", 0, 0, 0.23], ["O", "18f", 0.0385, 0.492, 0.7454]], "relaxed_in": "r²SCAN+U (U = 2.4 eV on Ni)", "before_relaxation": {"source": "a calculated one, made by putting other elements into a structure from the Materials Project or the Crystallography Open Database and relaxing it with the learned potential PET-OMat", "space_group": "R-3", "cell": {"a": 5.784, "c": 14.297}, "sites": [["Li", "6c", 0, 0, 0.3685], ["Ni", "9d", 0.5, 0, 0.5], ["As", "3a", 0, 0, 0], ["O", "6c", 0, 0, 0.2309], ["O", "18f", 0.0366, 0.4944, 0.7459]]}}, "values": {"formation_energy_eV_per_atom": -1.467, "energy_above_hull_meV_per_atom": 23, "band_gap_eV": 0.78, "gap_is_direct": false, "least_direct_gap_eV": 1.03, "density_g_per_cm3": 4.87, "volume_Å3_per_atom": 9.56, "magnetic_order": "ferromagnetic", "kind_of_order_is_decided_in_this_method": false, "net_moment_μB_per_formula_unit": 3.0, "dimensions_of_bonding": 3, "is_polar": false, "nearest_neighbours_Å": {"As–O": 1.84, "Ni–O": 1.88, "Li–O": 1.95}, "neighbours": {"Li": "4 O (1 at 1.95 and 3 at 1.96 Å) [LiO₄ tetrahedron]", "Ni": "6 O (2 at 1.88, 2 at 1.89 and 2 at 2.11 Å) [NiO₆ octahedron, uneven bonds, angles 79 to 101°]", "As": "6 O at 1.84 Å [AsO₆ octahedron]", "O1": "3 Ni at 1.88 Å and 1 Li at 1.95 Å", "O2": "1 As at 1.84 Å, 2 Ni at 1.89 and 2.11 Å and 1 Li at 1.96 Å"}, "shortest_distances_of_other_pairs_Å": {"Ni–Ni": 2.87, "Li–Ni": 3.29, "Li–Li": 3.45}, "lowest_mixture_of_other_formulas": [{"formula": "Li3AsO4", "space_group": "Pmn2_1", "share_of_atoms": 0.381, "formation_energy_eV_per_atom": -2.161, "structure_is_from": "the Materials Project"}, {"formula": "Ni7O8", "space_group": "Fm-3m", "share_of_atoms": 0.315, "formation_energy_eV_per_atom": -1.166, "structure_is_from": "our own calculations"}, {"formula": "Ni17O4(AsO6)2(AsO4)4", "space_group": "P2_1/c", "share_of_atoms": 0.218, "formation_energy_eV_per_atom": -1.373, "structure_is_from": "the Materials Project"}, {"formula": "O2", "share_of_atoms": 0.086}], "energy_above_that_mixture_meV_per_atom": 23}, "notes_on_the_results": {"notes": ["Through its 4 O, Li shares corners with 9 Ni and 3 As. Through its 6 O, Ni shares edges with 4 Ni and 2 As, and corners with 6 Li. Through its 6 O, As shares edges with 6 Ni, and corners with 6 Li.", "The magnetic order is undecided, since the lowest states are too close to rank with confidence.", "Occupations of the d shells' natural orbitals, out of 1 for each spin, with U = 2.4 eV on Ni: Ni, majority 1.00, 0.99 × 3, 0.60 and minority 1.00 × 2, 0.99, 0.37, 0.24.", "The electrons with a U may settle in several states, and this is the lowest that a search found in this cell.", "The band gap is indirect, from Γ to a point near k = (0.61, −0.42, 0.38). Both edges of the gap belong to the majority spin. The least direct gap within one spin lies at a point near k = (0.4, −0.33, 0.03). Here k is in the reciprocal axes of the conventional cell."]}, "run_times": {"relaxation_and_ground_state": ["r²SCAN+U single point, 10 runs (14 atoms): from 6 s (98 k-points, light settings) to 20 s (4×4×4 k-mesh, spin-polarised) on 4 vCPUs (Intel Xeon), summing to 1.9 min.", "r²SCAN+U single point, 10 runs (spin-polarised): from 3 s (28 atoms, 49 k-points, light settings) to 1.9 min (28 atoms, 200 k-points) on 16 vCPUs, summing to 4.6 min.", "r²SCAN+U search for the lowest filling of the orbitals, 3 runs (14 atoms, 16 k-points, spin-polarised, light settings): 9 to 20 s each on 4 vCPUs (Intel Xeon), summing to 41 s.", "r²SCAN+U relaxation, 3 runs (spin-polarised): from 10 s (14 atoms, 5×5×5 k-mesh, 8 steps) to 3.0 min (28 atoms, 200 k-points, 5 steps) on 16 vCPUs (Intel Xeon), summing to 4.2 min.", "r²SCAN+U single point with band energies, 2 runs (14 atoms, 400 k-points, spin-polarised): 18 s (bands at 33 k-points) and 25 s (bands at 173 k-points) on 16 vCPUs (Intel Xeon).", "Together these used 2.7 vCPU-hours."]}}